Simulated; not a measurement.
{"material": "amorphous La₂Hf₂O₇", "defect": "Ce in place of Hf", "method": "These results are calculated by density functional theory, in the hybrid HSE06 unless a key names another functional. The film is modelled by 6 periodic cells, with no surface, which were chosen from 8 for a low energy and a wide gap. First the learned potential PET-MAD-S 1.6 quenched them from the melt at about 80 K/ps, with springs to keep hot anions from pairing. r²SCAN then aged each by keeping whichever of over 100 local disturbances lowered it, and r²SCAN+rVV10 relaxed it to zero stress. Plain r²SCAN then relaxed its atoms once more. Each site is a random Hf atom of a cell. The film only relaxes about the defect, and isn't melted or annealed with it, so an impurity that was there during growth may be bonded otherwise. Our plane-wave PAW DFT code relaxed each charge at fixed volume and spin, first in r²SCAN (500 eV) from distorted starts and from the neighbouring charges' structures, and then in HSE06 (450 eV) from the best of those, at Γ. Spin–orbit coupling and zero-point motion are left out. Charged cells have Kumagai and Oba's correction, and vertical levels that of Gake et al., both in our own code, with the film's dielectric constants from perturbation theory in r²SCAN, at Γ in one to three of its cells.", "known_error": "In our tests, mostly on vacancies, H and main-group guests in oxides and nitrides, a site's thermodynamic level in HSE06 moved by 0.05 eV in VASP at the same structures (root mean square), by 0.2 in a cell four times as large, and by 0.2 with 60% more starts, which moved a mean of six sites by 0.1. Most hardly moved, and a few by 1 eV or more. Those starts moved HSE06's vertical levels by 0.4 eV, and formation energies in both HSE06 and r²SCAN by 0.2, apart from two sites in Si₃N₄. Where we compared them, HSE06's gaps of such cells lay from about 1.5 eV under measured ones (SiO₂ and AlN) to about 1 over (Nb₂O₅), so whether a level near an edge is in a real film's gap isn't settled.", "check_against_measurements": "In HSE06, eleven vertical levels in amorphous oxides were 0.9 eV from measured absorption, photoemission and detrapping energies (root mean square), which misses our bar of 0.6, though an absorption also has the attraction that these leave out. The error in a change was 1.2 eV, against 2.1 for predicting none. HSE06's thermodynamic levels in two silicate glasses failed against redox potentials in melts: under 80% of pairs were in order, and changes were worse than predicting none. A melt compensates each charge and these cells don't, and the errors follow the defect's charge, by about 1 eV for each unit.", "definitions": "A level is the Fermi level at which two relaxed charges are equal in energy, whatever barrier lies between them. A vertical level keeps the atoms of its first charge, and has no attraction between electron and hole. Each method's edges are its own highest filled and lowest empty levels of the same cell with nothing added. They can be tail states, and they and the film's own traps can lie on the miscoordinated atoms that a fast quench leaves. U is the level at which a charge gains an electron less that at which it loses one. It is given only at sites where every carrier is on or beside the defect, and the spin on the Ce changes in both steps with no bond between anions made or broken, so its mean needn't be the difference of the mean levels. A carrier counts as spread if under about half of it lies in a sphere of 15 atoms' volume. So small a cell can't hold a shallow, hydrogen-like state. A state with no unpaired electron is spin-restricted. Each method has its own state of each charge, which is the lowest that it found, except that one with a spread carrier has to be 0.7 eV lower to count, and one with a carrier trapped elsewhere 0.5 eV. Charges that weren't tried can be lower, as the film itself can trap further carriers. A bond is any contact within 0.45 Å of the covalent radii's sum that no third atom bridges at over 80°. Formation energies have the Fermi level at the method's own valence edge, and exchange atoms with fcc Ce and hcp Hf. They leave out what the glass itself gained, where undoing the defect shows a gain. If the Ce held all the change, its formal valence would be the charge plus 4. An atom's spin or share is that in its Voronoi cell.", "charges_tried": ["+1", "0", "−1"], "site": "2 of 6", "place_angstrom": [8.25, 9.56, 6.83], "bonds_of_the_Hf_that_was_there_in_r2scan": "O at 2.01, O at 2.09, O at 2.10, O at 2.12, O at 2.13, O at 2.15 Å", "the_host_cells_atoms_by_number_of_bonds_in_r2scan": {"Hf": {"5": 1, "6": 17, "7": 2}, "La": {"6": 1, "7": 10, "8": 9}, "O": {"3": 13, "4": 55, "5": 2}}, "structure_before_relaxing_made_from_the_r2scan_host": {"lattice_angstrom": [[11.857, -0.414, -0.099], [-0.416, 11.596, -0.217], [-0.102, -0.222, 11.508]], "positions_angstrom": {"Hf1": [1.47, 8.93, 4.31], "Hf2": [7.55, 11.41, 9.26], "Hf3": [2.29, 0.39, 5.08], "Hf4": [4.91, 8.23, 5.99], "Hf5": [11.11, 3.63, 7.07], "Hf6": [2.68, 2.45, 7.59], "Hf7": [8.72, 3.78, 10.34], "Hf8": [5.84, 8.78, 2.05], "Hf9": [3.91, 6.33, 3.32], "Hf10": [2.47, 0.66, 10.66], "Hf11": [2.04, 5.89, 6.21], "Hf12": [1.35, 3.38, 4.1], "Hf13": [3.97, 5.89, 11.33], "Hf14": [1.48, 6.65, 9.42], "Hf15": [10.89, 9.5, 9.53], "Hf16": [10.26, 7.0, 11.41], "Hf17": [7.69, -0.51, 4.3], "Hf18": [4.22, 3.43, 1.7], "Hf19": [9.77, 8.72, 3.21], "La20": [5.21, -0.06, 6.84], "La21": [10.74, 7.18, 7.08], "La22": [10.96, 1.38, 10.07], "La23": [7.7, 6.03, 5.31], "La24": [7.95, 2.4, 7.23], "La25": [4.32, 0.1, 2.28], "La26": [1.73, 8.95, 0.97], "La27": [7.31, 5.66, 1.47], "La28": [10.96, 5.64, 3.89], "La29": [11.07, 0.12, 6.3], "La30": [4.85, 9.31, 10.22], "La31": [5.19, 2.8, 4.82], "La32": [0.51, 0.69, 2.02], "La33": [8.5, 10.74, 0.86], "La34": [9.25, 2.46, 13.62], "La35": [2.11, 9.68, 7.72], "La36": [7.42, 7.18, 9.24], "La37": [0.96, 4.46, 0.63], "La38": [5.74, 2.06, 10.44], "La39": [5.1, 4.9, 7.87], "O40": [9.47, 7.31, 1.72], "O41": [0.18, 6.56, 11.34], "O42": [2.83, 4.45, 7.37], "O43": [2.36, 5.15, 4.14], "O44": [7.68, 3.36, 12.08], "O45": [3.18, 9.29, 5.47], "O46": [6.01, 6.85, 7.01], "O47": [8.44, 7.58, 7.09], "O48": [0.46, 4.56, 5.57], "O49": [6.06, 12.42, 8.31], "O50": [9.37, 10.76, 10.06], "O51": [0.77, 7.41, 5.57], "O52": [10.29, 9.56, 7.52], "O53": [0.75, -0.14, 9.64], "O54": [4.74, 2.51, 7.17], "O55": [2.75, 0.4, 7.08], "O56": [2.85, 7.63, 10.77], "O57": [10.05, 2.2, 6.11], "O58": [8.96, -0.02, 7.62], "O59": [8.43, 0.64, 2.88], "O60": [0.64, 10.4, 5.58], "O61": [9.88, 5.11, 6.14], "O62": [6.47, 9.71, 5.75], "O63": [8.68, 4.9, 3.2], "O64": [0.57, 1.38, 4.38], "O65": [9.73, 7.69, 9.58], "O66": [5.12, 4.34, 0.11], "O67": [0.5, 8.48, 9.04], "O68": [8.51, 1.71, 10.03], "O69": [-0.65, 9.48, 0.07], "O70": [7.18, 9.48, 8.64], "O71": [-0.2, 3.97, 2.82], "O72": [-0.09, 8.36, 3.09], "O73": [9.03, 10.28, 4.98], "O74": [2.38, 5.06, 10.33], "O75": [3.85, 6.52, 5.47], "O76": [6.32, 11.29, 10.86], "O77": [8.59, 5.75, 10.93], "O78": [9.68, 7.43, 4.75], "O79": [12.14, 5.31, 7.94], "O80": [10.36, 10.38, 2.35], "O81": [3.57, -0.82, 9.81], "O82": [5.65, 10.54, 3.06], "O83": [0.52, 2.46, 7.78], "O84": [4.5, 9.31, 7.7], "O85": [6.87, 8.73, 0.28], "O86": [2.62, 2.49, 5.44], "O87": [9.87, 3.48, 8.65], "O88": [2.58, 7.15, 7.83], "O89": [4.27, 9.59, 1.01], "O90": [10.33, 0.79, 12.39], "O91": [1.82, 11.26, 0.56], "O92": [6.94, 0.99, 5.46], "O93": [1.8, 10.71, 3.19], "O94": [10.45, 3.43, 11.41], "O95": [7.0, 3.92, 9.13], "O96": [7.82, 9.27, 2.79], "O97": [5.08, 6.91, 1.48], "O98": [4.06, 1.74, 0.41], "O99": [5.15, 4.68, 3.15], "O100": [6.73, 4.14, 6.11], "O101": [5.57, 7.63, 3.92], "O102": [2.45, 2.71, 2.51], "O103": [5.44, 2.16, 2.59], "O104": [2.64, 7.91, 2.95], "O105": [3.31, 2.07, 9.43], "O106": [3.05, 5.3, 1.53], "O107": [5.27, 6.45, 9.89], "O108": [12.99, 1.82, -0.18], "O109": [3.8, 12.15, 4.46], "Ce110": [8.25, 9.56, 6.83]}}, "gap_in_hse06_ev": 5.18, "gap_in_r2scan_ev": 4.05, "levels": [{"charges": "+1/0", "above_valence_edge_in_hse06_ev": 0.7, "below_conduction_edge_in_hse06_ev": 4.49, "above_valence_edge_in_r2scan_ev": 0.05, "notes_on_hse06": ["Here a carrier lies mainly on the film's atoms beyond the defect's first neighbours at charge +1, in a trap that the film has anyway or that the defect made."]}, {"charges": "0/−1", "above_valence_edge_in_hse06_ev": 2.47, "below_conduction_edge_in_hse06_ev": 2.71, "above_valence_edge_in_r2scan_ev": 2.15}], "vertical_levels": [{"from_charge": "0", "to_charge": "−1", "above_valence_edge_in_hse06_ev": 3.79, "below_conduction_edge_in_hse06_ev": 1.39}, {"from_charge": "−1", "to_charge": "0", "above_valence_edge_in_hse06_ev": 1.19, "below_conduction_edge_in_hse06_ev": 4.0}], "states_in_hse06": [{"charge": "+1", "unpaired_electrons": 1, "carriers": "some trapped elsewhere in the film", "lowest_of_the_charges_tried_at_fermi_levels": "below 0.70 eV", "formation_energy_in_r2scan_ev": 0.85, "correction_included_in_hse06_ev": 0.07, "bonds_of_the_added_Ce": "O at 2.23, O at 2.24, O at 2.26, O at 2.28, O at 2.29, O at 2.29, O at 2.72 Å", "atoms_with_most_spin": [{"atom": "O46", "spin": 0.57, "from_the_added_atom_angstrom": 3.1, "bonds": "Hf at 2.15, La at 2.49, La at 2.55 Å"}, {"atom": "O47", "spin": 0.38, "from_the_added_atom_angstrom": 2.3, "bonds": "Ce at 2.29, La at 2.39, La at 2.44, La at 2.52 Å"}], "other_minima": [{"uncorrected_energy_over_this_in_hse06_ev": 0.12, "unpaired_electrons": 1}], "unpaired_electrons_tried_in_either_method": [1], "starts": {"HSE06": 3, "r²SCAN": 15}, "largest_force_ev_per_angstrom": 0.026, "relaxed_positions_of_atoms_that_moved_over_0.15_angstrom": {"Hf4": [4.81, 8.36, 5.84], "La21": [10.69, 7.04, 7.22], "La23": [7.8, 5.85, 5.27], "La36": [7.41, 7.25, 9.61], "O46": [6.19, 7.0, 6.78], "O47": [8.26, 7.14, 7.38], "O52": [10.26, 9.4, 7.54], "O62": [6.32, 9.83, 5.58], "O72": [-0.24, 8.35, 3.24], "O73": [9.0, 10.39, 4.84], "O78": [9.45, 7.64, 4.97], "O82": [5.73, 10.69, 2.82], "O101": [5.37, 7.82, 3.81], "Ce110": [8.19, 9.33, 6.69]}}, {"charge": "0", "unpaired_electrons": 0, "lowest_of_the_charges_tried_at_fermi_levels": "above 0.70 eV and below 2.47 eV", "formation_energy_in_r2scan_ev": 0.9, "bonds_of_the_added_Ce": "O at 2.17, O at 2.25, O at 2.26, O at 2.27, O at 2.30, O at 2.31, O at 2.78 Å", "unpaired_electrons_tried_in_either_method": [0], "starts": {"HSE06": 1, "r²SCAN": 8}, "largest_force_ev_per_angstrom": 0.021, "relaxed_positions_of_atoms_that_moved_over_0.15_angstrom": {"La21": [10.79, 7.09, 7.21], "La23": [7.78, 5.94, 5.42], "La36": [7.45, 7.19, 9.49], "O46": [6.04, 6.94, 6.86], "O47": [8.5, 7.27, 7.39], "O62": [6.36, 9.79, 5.61], "O65": [9.75, 7.72, 9.75], "O69": [-0.52, 9.46, 0.13], "O72": [-0.22, 8.36, 3.23], "O73": [9.04, 10.38, 4.86], "O78": [9.51, 7.62, 4.94], "O82": [5.72, 10.66, 2.87], "O101": [5.43, 7.76, 3.84], "Ce110": [8.24, 9.32, 6.74]}}, {"charge": "−1", "unpaired_electrons": 1, "carriers": "on or beside the defect", "lowest_of_the_charges_tried_at_fermi_levels": "above 2.47 eV", "formation_energy_in_r2scan_ev": 3.06, "correction_included_in_hse06_ev": 0.08, "bonds_of_the_added_Ce": "O at 2.36, O at 2.37, O at 2.38, O at 2.42, O at 2.44, O at 2.54, O at 2.70, O at 2.97 Å", "atoms_with_most_spin": [{"atom": "Ce110", "spin": 0.99}], "unpaired_electrons_tried_in_either_method": [1], "starts": {"HSE06": 1, "r²SCAN": 8}, "largest_force_ev_per_angstrom": 0.041, "relaxed_positions_of_atoms_that_moved_over_0.15_angstrom": {"Hf4": [4.83, 8.31, 5.86], "Hf16": [10.33, 7.03, 11.58], "Hf19": [9.66, 8.8, 3.3], "La21": [10.77, 7.09, 7.23], "La23": [7.83, 5.89, 5.45], "La33": [8.35, 10.87, 0.91], "La36": [7.47, 7.16, 9.53], "O46": [6.09, 7.04, 6.78], "O47": [8.54, 6.98, 7.51], "O52": [10.4, 9.45, 7.61], "O61": [10.01, 5.08, 6.05], "O62": [6.22, 9.87, 5.52], "O65": [9.74, 7.76, 9.82], "O69": [-0.47, 9.46, 0.16], "O70": [7.07, 9.41, 8.81], "O72": [-0.26, 8.38, 3.24], "O73": [9.02, 10.4, 4.81], "O77": [8.68, 5.71, 11.06], "O78": [9.49, 7.62, 4.98], "O80": [10.24, 10.33, 2.23], "O82": [5.81, 10.75, 2.71], "O101": [5.34, 7.81, 3.8], "O104": [2.49, 7.88, 2.92], "Ce110": [8.15, 9.19, 6.71]}}]}